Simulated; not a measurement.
{"formula": "Na2CdPuS4", "space_group": "P2/m", "property": "band gap", "method": {"name": "HSE06, without phonons or spin–orbit coupling", "program": "dft", "known_error": "We have no test on such magnets, and in our tests on four magnetic dioxides of actinides HSE06 missed the measured gap by 0.3 eV on average."}, "notes": ["Whether the gap is direct is judged in the zone of the magnetic cell, which is twice as large as the crystal's primitive cell and folds its bands.", "Spin–orbit coupling, which is left out, splits a partly filled f shell, and may change this gap markedly.", "The remaining notes are on the crystal's structure and ground state.", "A partly filled 5f shell has several states in r²SCAN, and a calculation can end in one that is up to 0.1 eV per atom above the lowest, with another gap and another ranking of the magnetic orders.", "r²SCAN puts the filled 5f levels of plutonium too high and the empty ones too low, so the real gap may be much wider than r²SCAN's.", "r²SCAN can choose the wrong magnetic order, or give one to a crystal that really has none."], "caution": "The crystal's structure or ground state is in some doubt; see the notes after the results.", "values": {"band_gap_eV": 1.58, "gap_type": "direct", "least_direct_gap_eV": 1.58, "band_gap_with_spin_orbit_eV": null}, "structure": {"cell": {"a": 6.711, "b": 3.986, "c": 7.032, "beta": 109.23}, "sites": [["Na", "1a", 0, 0, 0], ["Na", "1e", 0.5, 0.5, 0], ["Cd", "1f", 0, 0.5, 0.5], ["Pu", "1g", 0.5, 0, 0.5], ["S", "2m", 0.246, 0, 0.7244], ["S", "2n", 0.2652, 0.5, 0.2685]], "relaxed_in": "r²SCAN", "starting_structure": "a calculated one from the Alexandria database"}, "ground_state": {"method": "r²SCAN", "program": "dft", "energy_above_hull_meV_per_atom": 34, "band_gap_eV": 0.86, "band_gap_with_spin_orbit_eV": 0.84, "magnetic_order": "antiferromagnetic", "kind_of_order_is_decided_in_this_method": false}, "notes_on_the_results": {"notes": ["HSE06 with spin–orbit coupling isn't set up here for magnets. The change that the coupling makes in r²SCAN would leave a gap of 1.56 eV, but what it does to this partly filled shell there needn't hold in HSE06.", "The remaining notes are on the crystal's structure and ground state.", "The ground state's moments on plutonium are the spins alone, without the orbital moments that spin–orbit coupling brings. The real moments on plutonium, and their order, may be quite different, or they may vanish.", "A run with spin–orbit coupling can settle in several states, so it was started both afresh and from the saved density of a run without the coupling. The start from the density gives the values with the coupling, since it ended 26 meV per Pu atom below the fresh start, which had a gap of 0.75 eV. These starts can't rule out a still lower state. Each run that read the density was on the DFT code, and its time includes a repeat of the run that saved it.", "The magnetic order is undecided, since the states that were compared may fill their orbitals differently."]}, "run_times": {"this_property": ["HSE06 single point with band energies, 2 runs (16 atoms, 3×3×3 k-mesh, bands at 8 k-points, spin-polarised): 11 to 12 min each on 16 vCPUs (Intel Xeon).", "PBEsol+U single point, 2 runs (16 atoms, 9 k-points, spin-polarised): 19 to 28 s each on 4 vCPUs (Intel Xeon).", "PBEsol+U search for the lowest filling of the orbitals (16 atoms, 9 k-points, spin-polarised, light settings): 2.0 min on 4 vCPUs (Intel Xeon).", "Together these used 6.4 vCPU-hours."]}}